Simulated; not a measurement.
{"formula": "LaInO3", "space_group": "Pnma", "property": "point defect", "of": {"defect": "Gd on La's site"}, "method": {"name": "r²SCAN supercell at one k-point, searched from several starting structures in PBEsol, corrected for its size, and set against HSE06's band edges, with the 4f electrons of Gd held in the core, as many as Gd³⁺ has, but put in the valence for a final correction to the energy", "program": "VASP 6.6.1, with our DFT code for the band edges and the permittivity, and pydefect 0.10.1 for the correction", "known_error": "This sort of defect wasn't checked systematically, but donors' levels deeper than 0.1 eV were 0.4 eV from measured ones on average, and anion vacancies' 0.6 eV; any level at which the 4f shell of Gd gains or loses an electron is missing, and so is any charge that needs one; formation energies were 0.5 eV off for Schottky and Frenkel pairs, nearly all in halides, and a like calculation of neutral oxygen vacancies was 0.8 eV off. The correction for Gd's 4f electrons hasn't been checked against measurement."}, "notes": ["Charges from +2 to −2 were calculated, in a supercell of 80 atoms whose images lie 11.5 Å apart. There, at one mean-value k-point, away from Γ, VASP relaxed 15 defect structures with PBEsol, and then, with r²SCAN, the best at each charge that the defect held. A relaxation stops, often at its first step in the second functional, once it is predicted to gain under 4 meV more in the first or 8 meV in the second, and that gain is counted. One that runs out of steps may have up to 50 meV left. The size correction (after Kumagai and Oba) uses a static permittivity of 22 to 28 by axis.", "O₂ is taken as no richer than at 1000 K and 1 bar, and all else is at 0 K.", "The remaining notes are on the crystal's structure and ground state.", "The gap in r²SCAN is typically 20 to 30% too narrow, by our tests."], "caution": "Some of these results are doubtful; see the notes after them.", "structure": {"cell": {"a": 5.95, "b": 8.251, "c": 5.735}, "sites": [["La", "4c", 0.0533, 0.25, 0.4845], ["In", "4a", 0, 0, 0], ["O", "4c", 0.4552, 0.25, 0.6129], ["O", "8d", 0.1983, 0.5597, 0.696]], "relaxed_in": "r²SCAN", "starting_structure": "a measured one from the Crystallography Open Database"}, "values": {"host_band_gap_eV": 4.3, "stable_charges": [0], "further_charges_may_be_stable": true, "transition_levels": [], "formation_energy_with_fermi_level_at_valence_band_top_eV": {"0": 0.28}, "formation_energy_with_fermi_level_in_mid_gap_eV": 0.28, "growth_for_these_energies": {"favours_the_defect": "most", "chemical_potentials_from_elements_at_0_K_eV": {"Gd": -4.65, "La": -4.69}, "in_equilibrium_with": ["solid GdInO₃ from the Materials Project"]}}, "ground_state": {"method": "r²SCAN", "program": "our DFT code", "energy_above_hull_meV_per_atom": 0, "magnetic_order": "none"}, "notes_on_the_results": {"notes": ["Aligned by the mean electrostatic potential, HSE06's valence-band top lies 0.64 eV below r²SCAN's, and its conduction-band bottom 0.16 eV above r²SCAN's, whose gap is 3.51 eV with the supercell's settings. Unless it is said below, a deep level stays put while those edges move, so its depth changes by that edge's shift.", "The charges' crossing (+2/0) lies 0.22 eV above the valence-band top.", "At a charge of 0, it has 6 O at 2.30 to 2.54 Å, where La had 6 O at 2.38 to 2.72 Å. At a charge of +2, it has 6 O at 2.23 to 2.35 Å, where La had 6 O at 2.38 to 2.72 Å, and lies 0.4 Å off the site, and 2 O atoms have moved 0.8 to 1.0 Å off their sites. At a charge of +1 the defect has the localised hole. It is shared by two O, which close from 3.03 to 2.53 Å and hold 42% and 40% of its orbital.", "The following capture's numbers are only for information, and aren't settled, since the energy of one of its two charges isn't. At a charge of +1 the defect can capture an electron from the conduction-band bottom, which frees 3.93 eV. The atoms then move, by 4.5 amu^½ Å in mass-weighted distance, and give 1.22 eV to phonons, so the emission peaks at 2.71 eV. Of that relaxation, 0.33 eV is the correction for the cell's size, mostly for the ions' polarisation beyond it. The motion and its forces are only those within the cell. By the forces that set off that motion, the phonons' mean energy is 42 meV, and so the Huang–Rhys factor is 29. That makes the band 0.53 eV wide at half its height in the cold, and 0.65 eV at 300 K. The two states' parabolas cross 1.5 eV up, which is the classical barrier to capture without light. Any error in HSE06's gap passes into these energies.", "The 4f electrons of Gd are held in the core, so any band edge, level or trapping that they would bring is left out. But the competing phases have those electrons in the valence. So VASP repeated the finished supercell that way at a charge of 0, with the atoms held and seven more unpaired electrons, and likewise the ferromagnetic metal. That moved the formation energy by +0.30 eV at 0, which the energies here include. The change at 0 is taken to hold at charges of +2 and +1 too, where Gd's own state is much the same.", "A hole traps itself beside it by 0.38 eV, and in the perfect crystal by 0.24 eV, so the defect hardly binds it, and the energy and levels at a charge of +1 aren't counted. Whether a charge more positive than 0 is stable isn't known, since that turns on an energy that this method can't give.", "These numbers aren't settled, and are only for information. With the Fermi level at the valence-band top, the formation energy came out at −0.16 eV at a charge of +2 and −0.10 eV at +1. A localised carrier's energy is from an orbital of the distorted cell without it, and moves with its band edge from r²SCAN to HSE06. Counted from the valence-band top, the runs put the level (+2/+1) at 0.06 eV and the level (+1/0) at 0.38 eV.", "An electron that might trap itself beside it wasn't sought. This Gd has no valence electron left to give once the defect's charge is 0, so at +2 the further holes are on the host's atoms, some of which may have formed a new bond. Only the nearest neighbours are listed, so longer bonds may be left out. HSE06 often makes so wide a gap too narrow, by a few tenths of an eV or, in the widest, by over 2 eV, so levels may lie further from one edge or both than is given, and one just inside the true gap may be missed. The edges' error also passes into the formation energies of charged states, and of those with a shallow or localised carrier.", "The remaining notes are on the crystal's structure and ground state.", "Only estimates put some other structures of this formula higher, so one may still be lower. They rest partly on a stored DFT result in our DFT code's r²SCAN, and partly on structures that a learned potential relaxed, and DFT didn't."]}, "run_times": {"this_property": ["Our DFT code, r²SCAN single point (20 atoms, 36 k-points): 11 s on 4 vCPUs (Intel Xeon 6975P-C).", "Our DFT code, HSE06 single point with band energies (20 atoms, 24 k-points, bands at 2 k-points): 52 s on 16 vCPUs (AMD EPYC).", "Our DFT code, r²SCAN single point with band energies (20 atoms, 64 k-points, bands at 4 k-points): 9 s on 4 vCPUs (AMD EPYC 9R45).", "Our DFT code, r²SCAN DFPT Γ-point phonons, permittivity and Born charges with their ground state (20 atoms, 36 k-points, further k-points of its own for the field's response): 1.9 min on 4 vCPUs (AMD EPYC 9R45).", "pydefect, finite-size charge corrections, 24 runs: 2 to 5 s each on 4 vCPUs (AMD EPYC), summing to 71 s.", "Its runs, timed or not, include those on the perfect crystal, and any on an element, but not those behind its hull of competing phases."]}}